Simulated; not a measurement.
{"formula": "ZrSiS", "space_group": "P4/nmm", "property": "relaxed structure and ground state", "method": {"name": "LDA", "program": "dft", "in_general": "The crystal is relaxed with density functional theory in a plane-wave PAW code, using LDA, the local density approximation, with spin. DFT starts from a learned potential's guess (PET-MAD or PET-OMat) where that lies near the starting structure, and from the starting structure too where the guess goes far. A few collinear magnetic orders are tried wherever a moment survives, and the relaxation keeps the starting symmetry unless such an order lowers it. All this is at 0 K, for perfectly ordered crystals, without zero-point energy, spin–orbit coupling, a Hubbard U or long-range dispersion forces.", "caveats": ["Its PAW files were made for PBE, and in tests two programs' LDA formation energies typically differed by 0.01 eV per atom, and by 0.02 in oxides."]}, "values": {"volume_Å3_per_atom": 16.26, "density_g_per_cm3": 5.15, "formation_energy_eV_per_atom": -1.376, "band_gap_eV": 0.0, "magnetic_order": "none"}, "structure": {"origin_choice": 2, "cell": {"a": 3.499, "c": 7.97}, "sites": [["Zr", "2c", 0.25, 0.25, 0.2713], ["Si", "2a", 0.75, 0.25, 0], ["S", "2c", 0.25, 0.25, 0.6204]], "relaxed_in": "LDA", "starting_structure": "a measured one from the Crystallography Open Database", "before_relaxation": {"space_group": "P4/nmm", "origin_choice": 2, "cell": {"a": 3.55, "c": 8.07}, "sites": [["Zr", "2c", 0.25, 0.25, 0.271], ["Si", "2a", 0.75, 0.25, 0], ["S", "2c", 0.25, 0.25, 0.622]]}}, "measured": ["Measured at an unlisted temperature: a = 3.550 Å and c = 8.070 Å (Onken et al., Zeitschrift für anorganische und allgemeine Chemie 333, 267, 1964; COD 1538429). The relaxed volume is 4.1% smaller. In the measured cell, the relaxed fractional coordinates put every atom within 0.02 Å of its measured place."], "notes_on_the_results": {"notes": ["Relaxed ZrSiS: space group P4/nmm, 6 atoms in the primitive cell, 16.26 Å³ per atom, 5.15 g/cm³", "Neighbours: Zr has 5 S (4 at 2.62 and 1 at 2.78 Å), 4 Si at 2.78 Å and 4 Zr at 3.50 Å. Si has 4 Si at 2.47 Å and 4 Zr at 2.78 Å. S has 5 Zr (4 at 2.62 and 1 at 2.78 Å) [SZr₅ square pyramid].", "Formation energy: −1.376 eV per atom, from ω-Zr (space group P6/mmm; LDA puts this form 15 meV per atom lower than hcp Zr), Si (space group Fd-3m) and orthorhombic S₈ (space group Fddd).", "Magnetism: no moments. No lower state came from starting with parallel spins.", "Band gap (LDA): none, as the valence and conduction bands overlap, by at least 0.46 eV. The density of states at the Fermi level, averaged over about 0.1 eV, is 0.13 per eV per atom."]}, "run_times": {"this_calculation": ["LDA single point, 5 runs (6 atoms): from 2 s (294 k-points, light settings) to 8 s (294 k-points, spin-polarised, light settings) on 4 vCPUs (Intel Xeon), summing to 29 s.", "LDA relaxation, 2 runs (6 atoms): 30 s (384 k-points, 6 steps) and 32 s (968 k-points, 5 steps) on 4 vCPUs (Intel Xeon).", "LDA single point with band energies, 3 runs (6 atoms, 432 k-points): from 3 s (bands at 20 k-points) to 8 s (bands at 214 k-points) on 4 vCPUs (Intel Xeon), summing to 15 s.", "LDA single point with band energies (6 atoms, 432 k-points, bands at 681 k-points): 4 s on 16 vCPUs (AMD EPYC).", "Together these used 8.1 vCPU-minutes."]}}